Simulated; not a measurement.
{"fragment": "Ru(CO)4", "formula": "RuC4O4", "covered_by": "Ru*, 16 in the cell, or 16.5 a nm²", "face": "CsCl-type RuSi(110)", "about": "Part of a network of reactions for the thermal atomic layer deposition of RuSi on itself. The slab was cut from the crystal at rev-vdW-DF2's lattice (a = 2.931 Å), and is 6.3 Å thick, with its lowest 50% of atoms held and Ru and Si outermost. In rev-vdW-DF2 it had the lowest surface energy of 8 endings of 5 low-index faces that aren't polar, each in its smallest cell, at chemical potentials midway between those of the film's equilibria with its two neighbouring solids. In rev-vdW-DF2's tests of this slab with Cl, CO and an adatom, a finer k-mesh than the energies' moved an energy of adsorption by up to 0.03 eV (1.5%), a wider cell (where the site was the same) by 0.02 eV (1.1%), and more held layers by 0.04 eV (2.2%), where the percentages are of those energies' mean size. The film is taken to be this form of the crystal, though it may grow in another, or be amorphous.", "method": "Plane-wave PAW DFT in our DFT code. rev-vdW-DF2 made the structures and vibrations, from starts that learned potentials proposed, and r²SCAN+rVV10, optB88-vdW and RPBE are single points on those structures. optB88-vdW is close kin to rev-vdW-DF2, so their agreement shows little. RPBE has no dispersion, so it binds large fragments too weakly, to the slab and to each other. A star marks what is adsorbed. Energies are electronic, with no zero-point energy unless they say so. PET-MAD ran with D3 dispersion. The slab is Ru32Si32, with its lowest 32 atoms held, in a cell of 0.97 nm² by 27.5 Å, with a dipole correction. Its k-mesh is 2×2 shifted for structures and 3×3 for energies, which are extrapolated from a Gaussian smearing of 0.2 eV. Each energy had a search for lower electronic states. rev-vdW-DF2's also tested for a magnet, and the other methods have spin only where it found one. But r²SCAN+rVV10, which favours magnets, was tried with spin on this layer in any case. In a bond or a structure the slab's atoms are marked (s) and the layer's (l), and z is from the slab's highest atom under the layer alone. Atoms count as bonded within 1.22 times the sum of their covalent radii plus 0.1 Å, and hollows of different stacking aren't told apart. Wavenumbers are with the slab held still, so by the reduced mass the stretch of a bond to one of its atoms is too low, by up to about half where that atom is much the lighter. The layer is held still too, so the stretch of a heavy atom's bond to one of its light atoms can be several times too low. The layer serves as the surface. Its atoms stay near their places in the lowest arrangement found in which all touch the slab, and none of the slab's moves by over about 1.8 Å. Each energy is taken against that layer alone. Whatever the equation names is added to the whole layer. Whether such a layer would form, or last at a process's temperature, isn't tested here.", "the_layer_alone_in_rev-vdW-DF2": {"copies_by_their_bonds": {"Ru to 2 Ru and 2 Si": 8, "Ru to 2 Ru": 8}, "contacts_of_bonding_length_between_copies": {"Ru–Ru": 44}}, "known_errors": ["Against 9 binding energies of H, O and small molecules on Ru, Rh and Ir, derived from measurements, the mean absolute error was 0.33 eV (29% of the mean size) in rev-vdW-DF2, 0.49 (43%) in r²SCAN+rVV10, 0.33 (29%) in optB88-vdW and 0.29 (25%) in RPBE. In rev-vdW-DF2, all of them were too strong. RPBE's error is mostly that of NH₃ and two alkanes, which it binds too weakly or not at all. In rev-vdW-DF2, 7 differences between them of over 0.2 eV (0.61 on average) were 25% off, and 100% had the right sign. So rev-vdW-DF2 missed our pass mark (0.2 eV and 25%, with differences under 50% off and 85% right in sign). Trends between faces are barely tested. No measured case had a halogen, a precursor or a large ligand, or was on Mo or a compound.", "In all 26 whole reactions that were checked against tabulated enthalpies (of metal halides, carbonyls and RuO₄), all four methods put the way from the gaseous precursor to the film too far uphill, by a mean 1.6 to 1.9 eV a molecule (47% to 57% of the mean size). Their spread doesn't show this error, and how it's shared among the steps is unknown.", "That check is of clean faces. Among spectators only two values were checked, water's binding among O on Ru and CO's barrier to burning among O on Rh (with 0.44 of a layer, against the measured 0.5), and the mean absolute error was 0.18 eV (20% of the mean size) in rev-vdW-DF2, 0.33 (37%) in r²SCAN+rVV10, 0.18 (21%) in optB88-vdW and 0.27 (30%) in RPBE. These are too few for a pass.", "A lower arrangement may exist. A fragment that is no step's reactant has seldom had such a start.", "Of 161 random states and tops on covered faces, a search twice as long from another seed found one lower by over 0.1 eV for 29 (18%), by 1.12 eV at most, and only a higher one for 25. It found one for 1 of the 2 that had none.", "In 14 random cases with no spin in the narrower cells, VASP's r²SCAN+rVV10 gave the saddles' heights over their two ends within 0.008 eV of this program's on average (1.0% of their mean size), and 0.04 eV at worst."], "search": "The learned potential PET-MAD relaxed 112 starts, and then 96 changes to the lowest. The starts brought the free molecule down onto the layer, and as that could bond its centre to the surface, 72 more were docked. Another learned potential relaxed the lowest again, with more starts. DFT relaxed 5 of the proposed structures.", "reaction": "Ru(CO)4(g) → Ru(CO)4*", "its_energy_eV": {"covered": {"rev-vdW-DF2": -5.41, "r²SCAN+rVV10": -6.3, "optB88-vdW": -5.07, "RPBE": -3.31, "range": "2.99 eV, 60% of their mean size (1.23 eV without RPBE)", "signs": "agree"}}, "in_rev-vdW-DF2": {"bonded": "Ru to 4 Ru; C to 3 Ru (×2); O to 1 Ru (×2); C to 2 Ru", "bonds_to_the_slab_Å": {"Ru1–Ru(l)": [2.77, 2.78, 2.79, 2.85], "C2–Ru(l)": [2.07, 2.15, 2.49], "O3–Ru(l)": [2.02], "C4–Ru(l)": [1.92, 2.24, 2.38], "C6–Ru(l)": [1.98, 2.37], "O7–Ru(l)": [2.1]}, "own_bonds_Å": {"Ru1–C2": 1.98, "C2–O3": 1.28, "Ru1–C4": 2.48, "Ru1–O5": 2.29, "C4–O5": 1.22, "Ru1–C6": 1.97, "C6–O7": 1.25, "Ru1–C8": 1.9, "C8–O9": 1.15}, "bader_charge_e": -1.27, "bader_charges_e": {"Ru1": 0.67, "C2": 0.35, "O3": -1.03, "C4": 0.52, "O5": -1.08, "C6": 0.45, "O7": -1.05, "C8": 0.97, "O9": -1.08}, "work_function_eV": {"the_layer_alone": 5.37, "with_it": 5.75}, "wavenumbers_cm-1": "54 55 73 109 111 134 178 186 219 286 313 323 343 355 389 408 428 440 443 457 473 535 618 1283 1396 1562 2015", "structure_Å": "Ru1 0.00 0.00 4.28; C2 1.90 0.16 3.73; O3 2.93 0.67 4.29; C4 -0.10 -2.43 3.77; O5 -0.47 -2.16 4.90; C6 -0.57 1.86 3.96; O7 -0.31 3.02 4.36; C8 0.35 0.51 6.09; O9 0.61 0.85 7.15; Ru(l) -0.96 -1.23 1.90; Ru(l) 1.57 -1.52 2.57; Ru(l) -1.56 1.25 2.36; Ru(l) 1.09 1.01 1.93; Ru(l) 3.69 1.45 2.58; Ru(l) 0.07 -3.67 2.32; Ru(l) 0.02 3.48 2.33"}, "notes": ["So that value says nothing of the layer's effect, and isn't given."], "doubts": ["Some of these results are doubtful; see the notes after them."], "notes_on_the_results": {"doubts": ["Ru(CO)4* had the program's warning on its electronic state: changed order, unconfirmed state.", "In rev-vdW-DF2 1 of 5 starts of Ru(CO)4* didn't stay as they were. The lowest of those became Ru(CO)3* + CO*, 0.26 eV above the given state, which may be short-lived.", "On PET-MAD 44 of 112 starts of Ru(CO)4* broke up, so it may split as it lands. Its state is only the lowest that stayed whole.", "The layer alone has a moment in r²SCAN+rVV10 that differs from rev-vdW-DF2's by over 2 μB, so that energy may include the slab's own magnetism.", "The layer alone had the program's warning on its electronic state: lower energy magnetic state, saddle point, unconfirmed state."]}, "run_times": ["a search for a fragment's layers with the learned potential PET-MAD (84 atoms): 1,444 s on 16 vCPUs (AMD EPYC).", "anneals by molecular dynamics, and relaxations with a learned potential, and not DFT (80 atoms): 125 s on one shared H100.", "relaxations with a learned potential, and not DFT, 2 runs (80 to 89 atoms): 1 to 44 s each on one shared H100.", "rev-vdW-DF2 relaxation of a slab in our DFT code, 10 runs (80 to 89 atoms): 83 to 384 s each on 16 vCPUs (AMD EPYC, Intel Xeon).", "rev-vdW-DF2 single point on a slab in our DFT code, with a search for lower electronic states, 4 runs (80 to 89 atoms): 50 to 299 s each on 16 vCPUs (AMD EPYC, Intel Xeon).", "a search for a fragment's poses with the learned potential PET-MAD (89 atoms): 1,378 s on 16 vCPUs (Intel Xeon).", "r²SCAN+rVV10 single point on a slab in our DFT code, with a search for lower electronic states, 4 runs (80 to 89 atoms): 472 to 3,839 s each on 16 vCPUs (AMD EPYC, Intel Xeon).", "optB88-vdW single point on a slab in our DFT code, with a search for lower electronic states, 2 runs (80 to 89 atoms): 47 to 60 s each on 16 vCPUs (AMD EPYC).", "RPBE single point on a slab in our DFT code, with a search for lower electronic states, 2 runs (80 to 89 atoms): 34 to 41 s each on 16 vCPUs (AMD EPYC).", "rev-vdW-DF2 force constants of an adsorbate by finite differences in our DFT code, 2 runs (89 atoms): 304 to 634 s each on 16 vCPUs (AMD EPYC, Intel Xeon)."]}